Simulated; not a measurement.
{"property": "the formation energy of a kink in a step, from a kinked vicinal face", "crystal": "hcp Ti", "terrace": "(0001)", "step": "the close-packed steps (A and B in turn)", "kinked_faces": "(-1 3 -2 18)", "series": ["Kinks in the close-packed steps (A and B in turn) on Ti(0001), by the kinks' spacing", "Kinks every 2.5 periods in the close-packed steps (A and B in turn) between the (0001) terraces of hcp crystals, by the crystal"], "method": "Plane-wave PAW DFT in VASP 6.6.1, in r²SCAN+rVV10, PBEsol, RPBE and LDA, with the dataset Ti_pv (made for PBE), a cutoff of 400 eV and 0.3 eV of first-order Methfessel–Paxton smearing, from which the energies are extrapolated to none. In rVV10, b is 11.95. PBEsol relaxed the atoms, keeping their symmetry, until no force passed 0.009 eV/Å, with rough real-space projectors and at least 7 k-points in the whole zone. Each method's energy is a single point on that structure, stretched to the method's own bulk lattice, on at least 30 k-points in PBEsol and as dense a mesh in the others. Each slab's energy includes a small correction for the truncation of its Ewald sum. The runs have no spin. There is no spin–orbit, zero-point or thermal term. No reconstruction was tried, though some real faces and edges have one.", "definitions": "At a kink a step moves sideways by one row of atoms. Its energy is that of a vicinal face with regularly kinked steps, less that of its terraces, from flat slabs, and less that of the same length of straight step, from a vicinal face with nearly the same terraces' width and thickness. It includes the kinks' interaction at this spacing. It is the mean for a kink in an A step and one in a B step, which a vicinal face of this crystal can't part. The distance between thermal kinks is an estimate for independent single kinks with no vibrational entropy: a × (1 + exp(ε/kT)/2), where a is the spacing of the edge's atoms and ε is the kink's energy. As it comes from the A and B steps' mean energy, kinks would lie closer than that on the step where they're cheaper, and further apart on the other. Each slab was cut from the bulk crystal with a centre of inversion, so that its two faces are alike, and no atom is held. Lengths are in Å, and atoms are listed from the outermost in. Neighbours are those within 3.41 Å as cut. An atom's move and the mean change in its distances to them are from the slab as cut. Its d centre is the mean energy of its filled d states, relative to the Fermi level.", "changes_in_PBEsol's_kink_energy_in_numerical_checks": {"slabs about 9.5 Å thick in place of 12.5": "+62 meV (56%)", "a k-mesh about 1.25 times as coarse each way": "+0 meV (0%)", "slabs about 18 Å thick in place of 12.5": "+16 meV (14%)"}, "trial_with_spin": "In r²SCAN+rVV10, on the relaxation's k-mesh and begun with 1 μB on each transition-metal atom, the thinner kinked slab kept up to 0.94 μB on an atom, and changed in energy by -349 meV for each kink, with its terrace and all that lies beneath.", "straight_step's_energy_at_this_thickness_meV_per_period": {"r²SCAN+rVV10": 229, "PBEsol": 239, "RPBE": 202, "LDA": 252}, "in_PBEsol": {"kinked_slabs": [{"kinks'_spacing_ang": 7.2, "terraces'_mean_width_ang": 9.0, "missing_neighbours_per_kink_beyond_the_straight_step's": 1.0, "fall_in_the_kink's_energy_by_relaxation_meV": 43, "face": "(-1 3 -2 18)", "atoms": {"Ti": 98}, "thickness_in_the_terrace's_layers": 5.4, "cell_ang": [[7.672, 0.0, 0.0], [-3.288, 17.691, 0.0], [0.0, 0.0, 23.9]], "upper_face's_atoms_that_lack_neighbours": ["Ti at 0.54 0.17 17.67; 6 neighbours; moved by -0.01 +0.13 -0.23; bonds -3.6%; d centre -0.93 eV", "Ti at 4.96 8.71 17.58; 6 neighbours; moved by +0.03 +0.14 -0.24; bonds -4.0%; d centre -0.93 eV", "Ti at -0.07 16.85 17.51; 7 neighbours; moved by -0.07 +0.04 -0.15; bonds -2.9%; d centre -1.00 eV", "Ti at -0.08 7.86 17.39; 7 neighbours; moved by -0.08 +0.20 -0.19; bonds -2.2%; d centre -0.98 eV", "Ti at 2.72 16.01 17.22; 8 neighbours; moved by -0.02 +0.12 -0.18; bonds -1.9%; d centre -1.05 eV", "Ti at 2.78 6.84 17.12; 8 neighbours; moved by +0.04 +0.09 -0.21; bonds -1.6%; d centre -1.05 eV", "Ti at -2.22 15.17 17.09; 9 neighbours; moved by -0.03 +0.19 -0.07; bonds -1.0%; d centre -1.13 eV", "Ti at 5.51 6.02 17.03; 9 neighbours; moved by +0.03 +0.19 -0.05; bonds -0.8%; d centre -1.13 eV", "Ti at 0.55 14.17 16.87; 9 neighbours; moved by +0.01 +0.11 -0.04; bonds -0.4%; d centre -1.09 eV", "Ti at 0.58 5.02 16.75; 9 neighbours; moved by +0.03 +0.11 -0.09; bonds -0.4%; d centre -1.11 eV", "Ti at 3.31 13.18 16.65; 9 neighbours; moved by +0.02 +0.03 -0.02; bonds -0.1%; d centre -1.08 eV", "Ti at 3.29 4.05 16.55; 9 neighbours; moved by +0.00 +0.05 -0.03; bonds +0.0%; d centre -1.07 eV", "Ti at -1.67 12.16 16.45; 9 neighbours; moved by -0.03 -0.07 +0.03; bonds +0.2%; d centre -1.07 eV", "Ti at 6.08 3.06 16.36; 9 neighbours; moved by +0.05 -0.01 +0.02; bonds +0.3%; d centre -1.06 eV", "Ti at 1.06 11.25 16.24; 9 neighbours; moved by -0.04 -0.06 +0.06; bonds +0.2%; d centre -1.06 eV", "Ti at 1.09 2.16 15.93; 10 neighbours; moved by +0.00 -0.01 -0.16; bonds -1.6%; d centre -1.16 eV", "Ti at 3.83 10.35 15.80; 10 neighbours; moved by +0.00 -0.04 -0.13; bonds -1.6%; d centre -1.15 eV", "Ti at 3.87 1.22 15.80; 10 neighbours; moved by +0.03 -0.03 -0.05; bonds -0.8%; d centre -1.13 eV", "Ti at -1.12 9.52 15.58; 11 neighbours; moved by -0.03 +0.04 -0.10; bonds -2.0%; d centre -1.28 eV", "Ti at 6.63 0.37 15.57; 11 neighbours; moved by +0.05 +0.05 -0.03; bonds -1.4%; d centre -1.24 eV", "Ti at 1.59 8.55 15.43; 11 neighbours; moved by -0.05 -0.02 -0.01; bonds -0.9%; d centre -1.22 eV"]}], "straight_slab": {"terraces'_width_ang": 8.8, "face": "(01-17)", "atoms": {"Ti": 38}, "thickness_in_the_terrace's_layers": 5.4, "cell_ang": [[2.9, 0.0, 0.0], [1.45, 18.168, 0.0], [0.0, 0.0, 23.5]], "upper_face's_atoms_that_lack_neighbours": ["Ti at 2.17 8.65 17.29; 7 neighbours; moved by +0.00 +0.21 -0.22; bonds -2.6%; d centre -1.00 eV", "Ti at 2.17 17.09 17.22; 7 neighbours; moved by +0.00 -0.04 -0.19; bonds -3.2%; d centre -1.03 eV", "Ti at 0.72 6.25 16.79; 9 neighbours; moved by +0.00 +0.23 -0.09; bonds -0.5%; d centre -1.13 eV", "Ti at 3.62 14.79 16.75; 9 neighbours; moved by +0.00 +0.09 -0.02; bonds -0.9%; d centre -1.12 eV", "Ti at 2.17 3.59 16.20; 9 neighbours; moved by +0.00 +0.01 -0.05; bonds +0.4%; d centre -1.05 eV", "Ti at 2.17 12.14 16.15; 9 neighbours; moved by +0.00 -0.12 +0.01; bonds +0.3%; d centre -1.06 eV", "Ti at 0.72 1.14 15.54; 10 neighbours; moved by +0.00 -0.01 -0.07; bonds -1.0%; d centre -1.15 eV", "Ti at 3.62 9.81 15.39; 11 neighbours; moved by +0.00 -0.02 -0.11; bonds -2.0%; d centre -1.25 eV"]}}, "bulk_lattices_ang": {"r²SCAN+rVV10": {"a": 2.929, "c": 4.629}, "PBEsol": {"a": 2.9, "c": 4.59}, "RPBE": {"a": 2.965, "c": 4.694}, "LDA": {"a": 2.864, "c": 4.539}}, "doubts": ["Some of these results are doubtful; see the notes after them."], "notes_on_the_results": {"doubts": ["In r²SCAN+rVV10, spin lowers the thinner kinked slab by 349 meV for each kink, so that method's values, which are without spin, aren't of its lowest state. The other methods weren't tried with spin."]}, "run_times": ["r²SCAN+rVV10 fit of a bulk lattice, in VASP (2 atoms): 1,013 s on 16 vCPUs (AMD EPYC).", "PBEsol fit of a bulk lattice, in VASP (2 atoms): 333 s on 16 vCPUs (AMD EPYC).", "RPBE fit of a bulk lattice, in VASP (2 atoms): 161 s on 16 vCPUs (AMD EPYC).", "LDA fit of a bulk lattice, in VASP (2 atoms): 251 s on 16 vCPUs (AMD EPYC).", "PBEsol relaxation of a slab, in VASP, 5 runs (38 to 142 atoms): 880 to 5,419 s each on 32 vCPUs (AMD EPYC).", "r²SCAN+rVV10 single point of a slab, in VASP, 4 runs (38 to 98 atoms): 1,215 to 20,430 s each on 32 vCPUs (AMD EPYC, Intel Xeon).", "PBEsol relaxation of a slab, in VASP, 10 runs (3 to 28 atoms): 34 to 1,631 s each on 16 vCPUs (AMD EPYC, Intel Xeon).", "r²SCAN+rVV10 single point of a slab, in VASP, 9 runs (3 to 11 atoms): 139 to 1,280 s each on 16 vCPUs (AMD EPYC, Intel Xeon).", "PBEsol single point of a slab, in VASP, 7 runs (38 to 142 atoms): 1,096 to 42,605 s each on 32 vCPUs (AMD EPYC, Intel Xeon).", "PBEsol single point of a slab, in VASP, 10 runs (3 to 28 atoms): 32 to 1,321 s each on 16 vCPUs (AMD EPYC).", "RPBE single point of a slab, in VASP, 2 runs (38 to 98 atoms): 1,060 to 10,225 s each on 32 vCPUs (AMD EPYC).", "RPBE single point of a slab, in VASP, 9 runs (3 to 11 atoms): 46 to 344 s each on 16 vCPUs (AMD EPYC, Intel Xeon).", "LDA single point of a slab, in VASP, 2 runs (38 to 98 atoms): 1,106 to 9,938 s each on 32 vCPUs (AMD EPYC).", "LDA single point of a slab, in VASP, 9 runs (3 to 11 atoms): 37 to 457 s each on 16 vCPUs (AMD EPYC).", "PBEsol relaxation of a slab, in VASP, which ended unfinished, 2 runs (142 atoms): 7,333 to 7,386 s each on 32 vCPUs (AMD EPYC)."]}